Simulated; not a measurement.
{"formula": "BAs", "space_group": "F-43m", "property": "the elastic constants, and the bulk, shear and Young's moduli", "method": {"name": "small strains, starting from the crystal as relaxed in SCAN", "program": "VASP 6.6.1", "run_in": "SCAN", "as_run": ["VASP strained the relaxed crystal, in SCAN."], "in_general": "The cell is strained slightly along each independent direction, its atoms are relaxed, and the elastic constants are read from the stresses, in the ground state's own method and magnetic order. The moduli are Hill's means for a dense polycrystal at 0 K. They say how a perfect crystal gives at first, and nothing of when it yields or breaks. Our DFT code, VASP or ABINIT gives the forces and stresses, and our own scripts fit the constants to them. Outside our DFT code they also relax the atoms, and they correct VASP's stress for its cutoff."}, "notes": ["VASP strained the relaxed crystal, in SCAN."], "structure": {"cell": {"a": 4.775}, "sites": [["B", "4a", 0, 0, 0], ["As", "4c", 0.25, 0.25, 0.25]], "relaxed_in": "SCAN", "starting_structure": "a measured one from the Crystallography Open Database"}, "values": {"bulk_modulus_in_GPa": 143, "shear_modulus_in_GPa": 138, "Young's_modulus_in_GPa": 313}, "notes_on_the_results": {"notes": ["Elastic constants in GPa (atoms relaxed under strains of about 1%): C₁₁ = 292, C₁₂ = 68.8, C₄₄ = 159.", "A polycrystal, by Hill's mean: bulk modulus 143 GPa, shear modulus 138 GPa, Young's modulus 313 GPa, Poisson's ratio 0.14."]}, "run_times": {"this_calculation": ["The learned potential PET-OMat, finite-difference Hessian to precondition DFT's relaxation, 2 runs (2 atoms): 9 to 11 s each on 4 vCPUs (Intel Xeon).", "VASP, SCAN relaxation in a fixed cell for the elastic constants, 2 runs (2 atoms, 9×9×9 k-mesh, 2 steps): 31 to 51 s each on 4 vCPUs.", "Together these used 6.8 vCPU-minutes."]}}